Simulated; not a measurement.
{"formula": "Ca8Pd2Ga", "space_group": "Cm", "property": "electric field gradients and quadrupole couplings", "method": {"name": "r²SCAN", "program": "our DFT code", "known_error": "In our tests on 74 crystals, 83 quadrupole couplings of various elements lay typically 10% from the measured ones, and within 25% four times in five, though small ones can be far off."}, "notes": ["The gradients are for atoms at rest. Vzz is the tensor's principal value of largest size. A coupling is the size of eQVzz/h, for the isotope's tabulated quadrupole moment Q (Stone, IAEA, INDC(NDS)-0833, 2021). A site's number counts its element's sites in the structure's order.", "The gradient at Pd is what is left of large parts that cancel. In our repeats of gradients over 0.3 × 10²¹ V/m² that passed our other checks, our DFT code's and VASP's sizes differed by over a quarter at 3 of 36 sites of Pd and 12 of 55 of Pt."], "caution": "Some of these results are doubtful; see the notes after them.", "values": {"sites": {"Ca1": {"Vzz_1e21_V_per_m2": 2.22, "asymmetry": 0.69, "isotope": "43Ca", "quadrupole_coupling_size_MHz": 2.19, "highest_NQR_line_MHz": 0.446}, "Ca2": {"Vzz_1e21_V_per_m2": 2.62, "asymmetry": 0.8, "isotope": "43Ca", "quadrupole_coupling_size_MHz": 2.59, "highest_NQR_line_MHz": 0.516}, "Ca3": {"Vzz_1e21_V_per_m2": 2.92, "asymmetry": 0.41, "isotope": "43Ca", "quadrupole_coupling_size_MHz": 2.88, "highest_NQR_line_MHz": 0.606}, "Ca4": {"Vzz_1e21_V_per_m2": -1.66, "asymmetry": 0.36, "isotope": "43Ca", "quadrupole_coupling_size_MHz": 1.63, "highest_NQR_line_MHz": 0.345}, "Ca5": {"Vzz_1e21_V_per_m2": 2.63, "asymmetry": 0.3, "isotope": "43Ca", "quadrupole_coupling_size_MHz": 2.59, "highest_NQR_line_MHz": 0.551}, "Pd": {"Vzz_1e21_V_per_m2": -3.39, "asymmetry": 0.35, "isotope": "105Pd", "quadrupole_coupling_size_MHz": 54.0, "highest_NQR_line_MHz": 15.8}, "Ga": {"Vzz_1e21_V_per_m2": 2.6, "asymmetry": 0.61, "Vzz_axis": "at 83° to its shortest bond (to Ca)", "isotope": "69Ga", "quadrupole_coupling_size_MHz": 10.8, "highest_NQR_line_MHz": 5.7}}}, "structure": {"cell": {"a": 9.073, "b": 13.436, "c": 5.772, "beta": 104.84}, "sites": [["Ca", "2a", 0, 0, 0], ["Ca", "2a", 0.2616, 0, 0.619], ["Ca", "4b", 0.1297, 0.265, 0.8088], ["Ca", "4b", 0.3279, 0.3686, 0.3887], ["Ca", "4b", 0.4349, 0.1311, 0.2192], ["Pd", "4b", 0.1329, 0.1849, 0.3111], ["Ga", "2a", 0.629, 0, 0.8714]], "relaxed_in": "r²SCAN", "starting_structure": "a calculated one from the Alexandria database"}, "ground_state": {"method": "r²SCAN", "program": "our DFT code", "energy_above_hull_meV_per_atom": 86, "magnetic_order": "none"}, "notes_on_the_results": {"notes": ["By Löwdin's projections, Ga's p orbital along the axis of Vzz holds 0.98 electrons, and the two across it 1.01 each on average. These counts move charge from anions to cations, so they compare only between sites with like neighbours, and to about 0.03 electron. In our tests an imbalance of under 0.2 electron followed the gradient poorly.", "At Ca1, Ca2, Ca3, Ca4, Ca5 and Pd, a coarser mesh of k-points may change the gradient by up to a quarter, or by 0.04 × 10²¹ V/m² where it is small."]}, "run_times": {"this_property": ["Our DFT code, r²SCAN single point with electric field gradients, 2 runs (11 atoms): 17 s (288 k-points) and 40 s (588 k-points) on 16 vCPUs (AMD EPYC).", "Our DFT code, r²SCAN single point (11 atoms, 288 k-points): 31 s on 16 vCPUs (AMD EPYC).", "Together these used 23 vCPU-minutes."]}}